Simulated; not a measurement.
{"layers_of": "CH3C", "formula": "C2H3", "series": "Only the coverage changes.", "face": "RuAl(110)", "about": "Part of a network of reactions for the thermal atomic layer deposition of RuAl on itself. The slab was cut from the crystal at rev-vdW-DF2's lattice (a = 2.993 Å), and is 6.3 Å thick, with its lowest 50% of atoms held and Al and Ru outermost. In rev-vdW-DF2 its surface energy is 42% above that of the lowest face that was tried, (100), at chemical potentials midway between those of the film's equilibria with its two neighbouring solids. In rev-vdW-DF2's tests of this slab with Cl, CO and an adatom, a finer k-mesh than the energies' moved an energy of adsorption by up to 0.007 eV (0.4%), a wider cell (where the site was the same) by 0.01 eV (0.6%), and more held layers by 0.05 eV (2.7%), where the percentages are of those energies' mean size. The clean slab has no moment in rev-vdW-DF2, but r²SCAN+rVV10 has a magnetic state that is 1 meV an atom lower, which isn't used.", "method": "Plane-wave PAW DFT in our DFT code. rev-vdW-DF2 made the structures and vibrations, from starts that learned potentials proposed, and r²SCAN+rVV10, optB88-vdW and RPBE are single points on those structures. optB88-vdW is close kin to rev-vdW-DF2, so their agreement shows little. RPBE has no dispersion, so it binds large fragments too weakly, to the slab and to each other. A star marks what is adsorbed. Energies are electronic, with no zero-point energy unless they say so. PET-MAD ran with D3 dispersion. The slab is Al32Ru32, with its lowest 32 atoms held, in a cell of 1.01 nm² by 22.5 Å, with a dipole correction. Its k-mesh is 2×2 shifted for structures and 3×3 for energies, which are extrapolated from a Gaussian smearing of 0.2 eV. Each energy had a search for lower electronic states. rev-vdW-DF2's also tested for a magnet, and the other methods have spin only where it found one. Each layer is the lowest that was found with every copy whole and touching the slab, and with no atom of the slab over about 1.8 Å from its site. It has to repeat with the cell, so an order that doesn't fit is missed. Copies may not come within bonding distance, of about 1.25 single bonds, except by metal, Si or B atoms, or as bare P. Nothing here tests a layer against breaking up, or against a compound of the film.", "known_errors": ["Against 9 binding energies of H, O and small molecules on Ru, Rh and Ir, derived from measurements, the mean absolute error was 0.33 eV (29% of the mean size) in rev-vdW-DF2, 0.49 (43%) in r²SCAN+rVV10, 0.33 (29%) in optB88-vdW and 0.29 (25%) in RPBE. In rev-vdW-DF2, all of them were too strong. RPBE's error is mostly that of NH₃ and two alkanes, which it binds too weakly or not at all. In rev-vdW-DF2, 7 differences between them of over 0.2 eV (0.61 on average) were 25% off, and 100% had the right sign. So rev-vdW-DF2 missed our pass mark (0.2 eV and 25%, with differences under 50% off and 85% right in sign). Trends between faces are barely tested. No measured case had a halogen, a precursor or a large ligand, or was on Mo or a compound.", "Against the 7 densest layers seen in vacuum on Ru and Rh, the mean absolute error was 0.10 of a layer (17% of the mean size) in rev-vdW-DF2, 0.14 (23%) in r²SCAN+rVV10, 0.10 (17%) in optB88-vdW and 0.08 (14%) in RPBE. Ours end where one more molecule binds by under 30 kT, partly at assumed temperatures, and Cl's and Br's were 56% and 31% too dense in rev-vdW-DF2, though slow sticking may limit the measured ones. Against 2 measured falls of binding with coverage on Ru, the mean absolute error was 0.18 eV (41% of the mean size) in rev-vdW-DF2, 0.15 (34%) in r²SCAN+rVV10, 0.18 (40%) in optB88-vdW and 0.07 (16%) in RPBE. So rev-vdW-DF2 met our pass mark (20% in the layers, and 0.2 eV and 50% in the falls). No measured case was of a large ligand, or on Mo or a compound.", "For 42 random fragments and faces, a search twice as long from another seed differed by 0.010 eV a copy on average over 216 counts (4% of their mean change with coverage), and 0.24 at worst, where no atom of the slab had moved by over 0.8 Å. Where one had, it was 0.037 eV a copy on average over 69 counts (11% of their mean change with coverage), and 0.23 at worst.", "In 54 random cases with no spin in the narrower cells, VASP's r²SCAN+rVV10 gave the changes in a copy's mean energy with coverage within 0.011 eV of this program's on average (2.4% of their mean size), and 0.05 eV at worst."], "search": "At each count the learned potential PET-MAD began 48 to 96 relaxations, of ordered and random arrangements and of changes to the lowest. Another learned potential also ranked the lowest, with short anneals. DFT relaxed up to 4 of each count, and a lower one may exist.", "reaction": "2 CH4(g) → CH3C* + 2.5 H2(g)", "how_to_read": "A further copy's energy is the mean for those added since the row before. Structures have z from the clean slab's highest atom, and leave out H. Distances between copies leave out H. Only the last listed copy vibrates, with everything else still, and it needn't be a typical one.", "clean_face_in_rev-vdW-DF2": {"sides_Å": [[10.37, 0.0], [-3.46, 9.77]], "repeats_of_its_smallest_cell": 8, "work_function_eV": 4.91, "highest_atoms_Å": "Al 6.91 6.11 -2.12; Al 1.73 6.11 -2.12; Al 5.18 3.67 -2.12; Al 8.64 1.22 -2.12; Al 0.00 3.67 -2.12; Al 3.46 1.22 -2.12; Al 3.46 8.55 -2.12; Al -1.73 8.55 -2.12; Ru 4.32 6.11 -2.13; Ru -0.86 6.11 -2.13; Ru 2.59 3.67 -2.13; Ru 6.05 1.22 -2.13; Ru 7.78 3.67 -2.13; Ru 0.86 1.22 -2.13; Ru 0.86 8.55 -2.13; Ru 6.05 8.55 -2.13; Al 5.18 7.33 0.00; Al 0.00 7.33 0.00; Al 3.46 4.89 0.00; Al 6.91 2.44 0.00; Al -1.72 4.88 0.00; Al 1.73 2.44 0.00; Al 5.18 0.00 0.00; Al 0.00 0.00 0.00; Ru 6.05 4.89 -0.03; Ru 0.87 4.89 -0.03; Ru 4.32 2.44 -0.03; Ru 7.78 0.00 -0.03; Ru -0.86 2.44 -0.03; Ru 2.59 0.00 -0.03; Ru 2.59 7.33 -0.03; Ru -2.59 7.33 -0.03"}, "layers": [{"copies": 1, "per_nm²": 1.0, "each_further_copy_eV": {"rev-vdW-DF2": 0.97, "r²SCAN+rVV10": 1.01, "optB88-vdW": 1.02, "RPBE": 1.61, "range": "0.64 eV, 56% of their mean size (0.05 eV without RPBE)", "signs": "agree"}, "in_rev-vdW-DF2": {"copies_by_their_bonds": {"C to 2 Al and 2 Ru": 1}, "bonds_to_the_slab_Å": {"C–Al": "2.48 to 2.51", "C–Ru": "1.94"}, "mean_bader_charge_e": -0.59, "work_function_eV": 4.53, "largest_move_of_a_slab_atom_Å": 0.08, "the_last_copy's_wavenumbers_cm-1": "61 68 142 254 393 529 938 971 1061 1324 1395 1404 2914 2983 2984", "structure_Å": "C 1.71 6.11 1.25; C 1.73 6.15 2.75"}}, {"copies": 2, "per_nm²": 2.0, "each_further_copy_eV": {"rev-vdW-DF2": 0.95, "r²SCAN+rVV10": 0.99, "optB88-vdW": 1.0, "RPBE": 1.6, "range": "0.65 eV, 57% of their mean size (0.05 eV without RPBE)", "signs": "agree"}, "mean_of_all_copies_eV": {"rev-vdW-DF2": 0.96, "r²SCAN+rVV10": 1.0, "optB88-vdW": 1.01, "RPBE": 1.61}, "in_rev-vdW-DF2": {"copies_by_their_bonds": {"C to 2 Al and 2 Ru": 2}, "bonds_to_the_slab_Å": {"C–Al": "2.46 to 2.47", "C–Ru": "1.94"}, "to_the_nearest_other_copy_Å": "5.17", "mean_bader_charge_e": -0.63, "work_function_eV": 4.24, "largest_move_of_a_slab_atom_Å": 0.11, "the_last_copy's_wavenumbers_cm-1": "60 82 143 276 391 525 939 972 1058 1320 1395 1405 2911 2977 2979", "structure_Å": "C 0.01 3.66 1.25; C 0.00 3.62 2.76; C 5.19 3.67 1.25; C 5.17 3.64 2.76"}}, {"copies": 4, "per_nm²": 3.9, "each_further_copy_eV": {"rev-vdW-DF2": 1.15, "r²SCAN+rVV10": 1.24, "optB88-vdW": 1.18, "RPBE": 1.81, "range": "0.66 eV, 49% of their mean size (0.09 eV without RPBE)", "signs": "agree"}, "mean_of_all_copies_eV": {"rev-vdW-DF2": 1.05, "r²SCAN+rVV10": 1.12, "optB88-vdW": 1.1, "RPBE": 1.71}, "in_rev-vdW-DF2": {"copies_by_their_bonds": {"C to 2 Al and 2 Ru": 4}, "bonds_to_the_slab_Å": {"C–Al": "2.49 to 2.50", "C–Ru": "1.96"}, "to_the_nearest_other_copy_Å": "4.22 to 4.24", "mean_bader_charge_e": -0.64, "work_function_eV": 3.83, "largest_move_of_a_slab_atom_Å": 0.09, "the_last_copy's_wavenumbers_cm-1": "55 94 147 253 387 496 935 966 1059 1317 1399 1406 2906 2972 2975", "structure_Å": "C 5.18 3.66 1.30; C 5.18 3.66 2.80; C 8.65 1.22 1.30; C 8.65 1.22 2.80; C 1.73 6.12 1.30; C 1.72 6.12 2.80; C -1.73 8.55 1.30; C -1.73 8.56 2.80"}}, {"copies": 6, "per_nm²": 5.9, "each_further_copy_eV": {"rev-vdW-DF2": 1.58, "r²SCAN+rVV10": 1.74, "optB88-vdW": 1.6, "RPBE": 2.39, "range": "0.81 eV, 44% of their mean size (0.16 eV without RPBE)", "signs": "agree"}, "mean_of_all_copies_eV": {"rev-vdW-DF2": 1.23, "r²SCAN+rVV10": 1.32, "optB88-vdW": 1.27, "RPBE": 1.93}, "in_rev-vdW-DF2": {"copies_by_their_bonds": {"C to 1 Al and 2 Ru": 6}, "bonds_to_the_slab_Å": {"C–Al": "2.38 to 2.44", "C–Ru": "1.95 to 2.01"}, "to_the_nearest_other_copy_Å": "3.08", "mean_bader_charge_e": -0.62, "work_function_eV": 3.54, "largest_move_of_a_slab_atom_Å": 0.18, "the_last_copy's_wavenumbers_cm-1": "82 164 208 289 369 508 918 983 1075 1312 1392 1408 2897 2957 2976", "structure_Å": "C -1.59 8.53 1.37; C -1.36 8.62 2.85; C -0.10 3.80 1.37; C -0.06 4.02 2.85; C 8.86 1.06 1.46; C 9.04 0.95 2.94; C 5.29 3.52 1.37; C 5.25 3.30 2.85; C 6.69 6.27 1.46; C 6.52 6.38 2.94; C 3.32 8.57 1.37; C 3.10 8.48 2.85"}}, {"copies": 7, "per_nm²": 6.9, "each_further_copy_eV": {"rev-vdW-DF2": 1.72, "r²SCAN+rVV10": 1.87, "optB88-vdW": 1.71, "RPBE": 2.63, "range": "0.92 eV, 46% of their mean size (0.16 eV without RPBE)", "signs": "agree"}, "mean_of_all_copies_eV": {"rev-vdW-DF2": 1.3, "r²SCAN+rVV10": 1.4, "optB88-vdW": 1.33, "RPBE": 2.03}, "in_rev-vdW-DF2": {"copies_by_their_bonds": {"C to 1 Al and 2 Ru": 7}, "bonds_to_the_slab_Å": {"C–Al": "2.31 to 2.39", "C–Ru": "1.95 to 2.02"}, "to_the_nearest_other_copy_Å": "3.06 to 3.09", "mean_bader_charge_e": -0.63, "work_function_eV": 3.42, "largest_move_of_a_slab_atom_Å": 0.19, "the_last_copy's_wavenumbers_cm-1": "125 230 247 314 397 479 905 992 1090 1312 1389 1420 2905 2963 2986", "structure_Å": "C 4.98 3.74 1.39; C 4.74 3.68 2.87; C 8.36 1.41 1.44; C 8.11 1.58 2.91; C 1.46 6.30 1.44; C 1.22 6.49 2.91; C -1.86 8.72 1.39; C -1.87 8.96 2.87; C 3.74 8.35 1.44; C 4.01 8.16 2.89; C 7.14 5.95 1.47; C 7.31 5.82 2.95; C 0.26 3.48 1.45; C 0.50 3.31 2.91"}}, {"copies": 8, "per_nm²": 7.9, "each_further_copy_eV": {"rev-vdW-DF2": 1.75, "r²SCAN+rVV10": 1.91, "optB88-vdW": 1.74, "RPBE": 2.68, "range": "0.94 eV, 47% of their mean size (0.17 eV without RPBE)", "signs": "agree"}, "mean_of_all_copies_eV": {"rev-vdW-DF2": 1.35, "r²SCAN+rVV10": 1.47, "optB88-vdW": 1.38, "RPBE": 2.11}, "in_rev-vdW-DF2": {"copies_by_their_bonds": {"C to 1 Al and 2 Ru": 8}, "bonds_to_the_slab_Å": {"C–Al": "2.33", "C–Ru": "2.00"}, "to_the_nearest_other_copy_Å": "3.07", "mean_bader_charge_e": -0.64, "work_function_eV": 3.29, "largest_move_of_a_slab_atom_Å": 0.2, "the_last_copy's_wavenumbers_cm-1": "130 230 252 317 398 479 902 991 1093 1309 1390 1418 2906 2961 2981", "structure_Å": "C 2.00 5.92 1.45; C 2.23 5.75 2.92; C 8.91 1.03 1.45; C 9.15 0.86 2.92; C 5.46 3.47 1.45; C 5.69 3.31 2.92; C -1.46 8.36 1.45; C -1.22 8.20 2.92; C 6.64 6.30 1.45; C 6.40 6.47 2.92; C 3.18 1.42 1.45; C 2.95 1.58 2.92; C -0.28 3.86 1.45; C -0.51 4.03 2.92; C 6.64 -1.03 1.45; C 6.40 -0.86 2.92"}}, {"copies": 9, "per_nm²": 8.9, "each_further_copy_eV": {"rev-vdW-DF2": 3.55, "r²SCAN+rVV10": 3.74, "optB88-vdW": 3.52, "RPBE": 5.0, "range": "1.48 eV, 37% of their mean size (0.22 eV without RPBE)", "signs": "agree"}, "mean_of_all_copies_eV": {"rev-vdW-DF2": 1.6, "r²SCAN+rVV10": 1.72, "optB88-vdW": 1.62, "RPBE": 2.43}, "in_rev-vdW-DF2": {"copies_by_their_bonds": {"C to 1 Al and 2 Ru": 8, "C to 2 Al and 2 Ru": 1}, "bonds_to_the_slab_Å": {"C–Al": "1.99 to 2.45", "C–Ru": "1.98 to 2.37"}, "to_the_nearest_other_copy_Å": "2.99 to 3.04", "mean_bader_charge_e": -0.71, "work_function_eV": 3.31, "largest_move_of_a_slab_atom_Å": 0.24, "the_last_copy_is_bonded": "C to 1 Al and 2 Ru", "the_last_copy's_wavenumbers_cm-1": "207 248 341 367 418 495 905 992 1092 1307 1403 1429 2945 2995 3040", "structure_Å": "C 3.67 1.02 1.46; C 3.84 0.76 2.92; C 5.31 3.59 1.48; C 5.43 3.57 2.97; C -2.12 8.91 1.40; C -2.50 9.25 2.81; C -0.87 6.10 1.25; C -0.96 5.96 2.75; C 0.38 3.31 1.41; C 0.74 3.01 2.82; C 3.30 8.65 1.47; C 3.14 8.67 2.96; C 8.41 1.44 1.46; C 8.22 1.71 2.92; C 2.17 5.86 1.41; C 2.51 5.68 2.85; C 6.48 6.36 1.43; C 6.15 6.64 2.85"}}, {"copies": 10, "per_nm²": 9.9, "each_further_copy_eV": {"rev-vdW-DF2": 3.89, "r²SCAN+rVV10": 4.18, "optB88-vdW": 3.85, "RPBE": 5.37, "range": "1.52 eV, 35% of their mean size (0.33 eV without RPBE)", "signs": "agree"}, "mean_of_all_copies_eV": {"rev-vdW-DF2": 1.83, "r²SCAN+rVV10": 1.96, "optB88-vdW": 1.84, "RPBE": 2.73}, "in_rev-vdW-DF2": {"copies_by_their_bonds": {"C to 1 Al and 2 Ru": 8, "C to 2 Al and 2 Ru": 2}, "bonds_to_the_slab_Å": {"C–Al": "1.97 to 2.29", "C–Ru": "1.99 to 2.36"}, "to_the_nearest_other_copy_Å": "2.89 to 3.08", "mean_bader_charge_e": -0.78, "work_function_eV": 3.38, "largest_move_of_a_slab_atom_Å": 0.25, "the_last_copy_is_bonded": "C to 2 Al and 2 Ru", "the_last_copy's_wavenumbers_cm-1": "255 278 317 344 402 490 969 971 1034 1335 1424 1448 2949 3016 3049", "structure_Å": "C 0.48 3.35 1.36; C 0.95 3.06 2.74; C 4.84 3.79 1.43; C 4.84 3.69 2.91; C -0.77 6.25 1.25; C -0.66 6.39 2.75; C 6.46 6.45 1.36; C 6.02 6.81 2.74; C 3.17 8.72 1.43; C 2.96 8.79 2.90; C 3.71 1.01 1.43; C 3.85 0.83 2.90; C -2.07 8.92 1.42; C -2.24 9.15 2.89; C 2.19 5.90 1.42; C 2.46 5.82 2.89; C 8.87 0.94 1.43; C 8.77 0.90 2.91; C 7.72 3.59 1.31; C 7.87 3.80 2.81"}}, {"copies": 11, "per_nm²": 10.9, "each_further_copy_eV": {"rev-vdW-DF2": 5.7, "r²SCAN+rVV10": 5.99, "optB88-vdW": 5.78, "RPBE": 7.2, "range": "1.50 eV, 24% of their mean size (0.29 eV without RPBE)", "signs": "agree"}, "mean_of_all_copies_eV": {"rev-vdW-DF2": 2.18, "r²SCAN+rVV10": 2.33, "optB88-vdW": 2.2, "RPBE": 3.14}, "in_rev-vdW-DF2": {"copies_by_their_bonds": {"C to 1 Al and 2 Ru": 8, "C to 2 Al and 2 Ru": 3}, "bonds_to_the_slab_Å": {"C–Al": "1.98 to 2.34", "C–Ru": "1.98 to 2.38"}, "to_the_nearest_other_copy_Å": "2.81 to 3.05", "mean_bader_charge_e": -0.79, "work_function_eV": 3.26, "largest_move_of_a_slab_atom_Å": 0.23, "the_last_copy_is_bonded": "C to 1 Al and 2 Ru", "the_last_copy's_wavenumbers_cm-1": "212 353 377 424 491 554 888 957 1095 1319 1419 1436 2997 3094 3123", "structure_Å": "C 7.37 5.80 1.40; C 7.51 5.66 2.86; C 2.60 3.67 1.23; C 2.58 3.64 2.72; C 2.99 8.89 1.40; C 2.82 8.99 2.87; C 8.45 1.42 1.43; C 8.51 1.41 2.91; C 3.75 0.98 1.41; C 3.73 1.02 2.90; C 5.64 3.31 1.35; C 5.95 3.06 2.78; C 1.21 6.42 1.35; C 0.80 6.56 2.77; C 6.05 8.54 1.26; C 6.10 8.56 2.74; C 4.28 6.10 1.32; C 4.24 6.08 2.80; C -0.31 3.84 1.41; C -0.26 3.75 2.89; C -1.46 8.46 1.42; C -1.46 8.59 2.89"}}, {"copies": 12, "per_nm²": 11.8, "each_further_copy_eV": {"rev-vdW-DF2": 4.93, "r²SCAN+rVV10": 5.08, "optB88-vdW": 4.99, "RPBE": 6.37, "range": "1.44 eV, 27% of their mean size (0.15 eV without RPBE)", "signs": "agree"}, "mean_of_all_copies_eV": {"rev-vdW-DF2": 2.41, "r²SCAN+rVV10": 2.56, "optB88-vdW": 2.43, "RPBE": 3.4}, "in_rev-vdW-DF2": {"copies_by_their_bonds": {"C to 1 Al and 2 Ru": 8, "C to 2 Al and 2 Ru": 4}, "bonds_to_the_slab_Å": {"C–Al": "2.02 to 2.15", "C–Ru": "2.02 to 2.36"}, "to_the_nearest_other_copy_Å": "2.94 to 2.99", "mean_bader_charge_e": -0.81, "work_function_eV": 3.15, "largest_move_of_a_slab_atom_Å": 0.21, "the_last_copy_is_bonded": "C to 1 Al and 2 Ru", "the_last_copy's_wavenumbers_cm-1": "294 343 346 416 470 617 887 966 1121 1310 1411 1494 3003 3081 3118", "structure_Å": "C 7.31 5.82 1.41; C 7.26 5.68 2.88; C 2.61 3.65 1.28; C 2.63 3.63 2.75; C 3.01 8.87 1.37; C 2.81 8.90 2.83; C 8.23 1.50 1.41; C 8.12 1.41 2.88; C 3.86 0.93 1.41; C 3.80 0.79 2.88; C 5.63 3.35 1.37; C 5.73 3.17 2.83; C 1.32 6.39 1.41; C 1.21 6.29 2.88; C 6.06 8.54 1.28; C 6.09 8.52 2.75; C 4.30 6.12 1.28; C 4.27 6.14 2.75; C -0.44 3.98 1.37; C -0.65 4.01 2.83; C 0.85 1.23 1.28; C 0.82 1.25 2.75; C -1.28 8.24 1.37; C -1.18 8.05 2.83"}}], "denser_layers": "The search stopped once further copies bound over 3.5 eV more weakly than a lone one on PET-MAD. Beyond 10 in the cell further copies bind over 3.5 eV more weakly than a lone one in rev-vdW-DF2, so those rows are forced packings. A real layer may saturate well before that.", "unevenness": "In rev-vdW-DF2 these counts lie above patches of a thinner and a denser layer: 11 (0.38 eV a cell). Either the copies gather into islands, or the cell or the search missed a lower arrangement.", "whether_the_methods_agree_on_further_copies": {"margin_eV": 0.05, "on_each_member's_sign": {"agree": 10, "disagree": 0}, "on_each_pair's_order": {"agree": 43, "disagree": 0, "too_close_to_tell": 2}}, "run_times": ["a search for a fragment's layers with the learned potential PET-MAD (124 atoms): 3,279 s on 16 vCPUs (AMD EPYC).", "anneals by molecular dynamics, and relaxations with a learned potential, and not DFT, 10 runs (69 to 124 atoms): 67 to 172 s each on one shared H100.", "relaxations with a learned potential, and not DFT, 10 runs (69 to 124 atoms): 1 to 4 s each on one shared H100.", "rev-vdW-DF2 relaxation of a slab in our DFT code, 31 runs (64 to 124 atoms): 22 to 285 s each on 16 vCPUs (AMD EPYC, Intel Xeon).", "rev-vdW-DF2 single point on a slab in our DFT code, with a search for lower electronic states, 12 runs (64 to 124 atoms): 40 to 566 s each on 16 vCPUs (AMD EPYC, Intel Xeon).", "r²SCAN+rVV10 single point on a slab in our DFT code, with a search for lower electronic states, 11 runs (64 to 124 atoms): 60 to 366 s each on 16 vCPUs (AMD EPYC, Intel Xeon).", "optB88-vdW single point on a slab in our DFT code, with a search for lower electronic states, 11 runs (64 to 124 atoms): 28 to 68 s each on 16 vCPUs (AMD EPYC, Intel Xeon).", "RPBE single point on a slab in our DFT code, with a search for lower electronic states, 11 runs (64 to 124 atoms): 17 to 89 s each on 16 vCPUs (AMD EPYC, Intel Xeon).", "rev-vdW-DF2 force constants of an adsorbate by finite differences in our DFT code, 10 runs (69 to 124 atoms): 262 to 701 s each on 16 vCPUs (AMD EPYC, Intel Xeon)."]}